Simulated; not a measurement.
{"formula": "CaAl4O7", "space_group": "C2/c", "property": "the formation energy and the cohesive energy", "method": {"name": "the RPA on formation and cohesion, starting from the crystal as relaxed in r²SCAN", "program": "VASP 6.6.1", "as_run": ["VASP calculated the energy by the RPA, with exact exchange, on r²SCAN's orbitals, for the structure that r²SCAN relaxed, and moved no atom."], "by_quantity": ["formation energy, cohesive energy: RPA"], "in_general": "Exact exchange plus correlation in the random-phase approximation (RPA), on r²SCAN's orbitals, for the relaxed crystal, its elements and most free atoms, without vibrations. It takes metals and magnets. In our tests it missed 41 measured formation enthalpies by 0.05 eV per atom on average, and r²SCAN by 0.07. Twelve light insulators' cohesive energies were 0.1 to 0.4 eV per atom below the measurements in Goldzak et al. (2022). VASP gives the exchange and correlation energies. In a second check, our DFT code repeats them for the crystal and most elements, but no free atom. Our own scripts combine and extrapolate runs with several cutoffs, k-meshes, boxes and frozen cores.", "caveats": ["In our tests the RPA bound most nonmagnetic oxides and fluorides too weakly, usually by under 0.1 eV per atom, and at worst by about 0.2.", "The error is judged from the changes with the k-mesh and from tests against a second program. The cohesive energy's error also has an allowance for the free atoms, which is largest, and partly a guess, for an open d shell. Both errors leave out the RPA's own error.", "The RPA's orbitals, r²SCAN's and not PBEsol's, were chosen here partly because they matched measured energies and volumes slightly better, in tests that may have included this crystal."]}, "notes": ["VASP calculated the energy by the RPA, with exact exchange, on r²SCAN's orbitals, for the structure that r²SCAN relaxed, and moved no atom.", "The exact exchange has a correction for the frozen outer core of Al, from separate runs with and without those shells in the valence.", "The error is judged from the changes with the k-mesh and from tests against a second program. The cohesive energy's error also has an allowance for the free atoms, which is largest, and partly a guess, for an open d shell. Both errors leave out the RPA's own error. Between two forms of one formula the elements cancel, which usually leaves an error of 0.01 to 0.025 eV per atom. The calculations went as far as 16 k-points for CaAl₄O₇, with reduced cutoffs on the finest mesh."], "structure": {"cell": {"a": 12.855, "b": 8.876, "c": 5.449, "beta": 106.51}, "sites": [["Ca", "4e", 0, 0.1937, 0.25], ["Al", "8f", 0.1204, 0.4405, 0.7442], ["Al", "8f", 0.1632, 0.0861, 0.8038], ["O", "4e", 0, 0.4681, 0.25], ["O", "8f", 0.1152, 0.0532, 0.0689], ["O", "8f", 0.1185, 0.2549, 0.6489], ["O", "8f", 0.1929, 0.4436, 0.0808]], "relaxed_in": "r²SCAN", "starting_structure": "a measured one from the Crystallography Open Database"}, "values": {"formation_energy_by_the_RPA_in_eV_per_atom": -3.39, "cohesive_energy_by_the_RPA_in_eV_per_atom": 6.03}, "notes_on_the_results": {"notes": ["Formation energy by the RPA: −3.39 ± 0.03 eV per atom, from fcc Ca (space group Fm-3m), fcc Al (space group Fm-3m) and O₂ molecules, whose energies were found beforehand. Solid Ca and Al are as r²SCAN+rVV10 relaxed them.", "r²SCAN itself gives a formation energy of −3.316 eV per atom. In our tests the RPA bound most nonmagnetic oxides and fluorides too weakly, usually by under 0.1 eV per atom, and at worst by about 0.2.", "Cohesive energy by the RPA: 6.03 ± 0.05 eV per atom, from free atoms, without zero-point motion. For comparison, it gives 1.56 for fcc Ca, 3.22 for fcc Al and 2.46 for O₂ molecules, in eV per atom.", "r²SCAN itself gives a cohesive energy of 6.34 eV per atom. On the same structure as the RPA, exact exchange alone gives 4.5 eV per atom."], "on_the_method": {"uncertainty_of_the_calculation": {"formation energy": "0.03 eV per atom", "cohesive energy": "0.05 eV per atom"}}}, "run_times": {"this_calculation": ["Choice of k-meshes: 2 s on 4 vCPUs (Intel Xeon).", "VASP, r²SCAN ground state, 4 runs (24 atoms): from 46 s (2 k-points) to 7.4 min (6×6×6 k-mesh) on 16 vCPUs (AMD EPYC), summing to 11 min.", "VASP, RPA@r²SCAN total energy with its ground state (24 atoms, 2 k-points, 540 eV cutoff, all bands, 360 eV response cutoff): 72 min on 32 vCPUs (Intel Xeon).", "VASP, EXX@r²SCAN energy with its ground state, 2 runs (24 atoms, 4 k-points): 98 s to 7.2 min each on 16 vCPUs (AMD EPYC).", "VASP, RPA@r²SCAN total energy at reduced cutoffs with its ground state (24 atoms, 2 k-points, 400 eV cutoff, bands to 220 eV, 150 eV response cutoff): 5.0 min on 16 vCPUs (AMD EPYC).", "VASP, RPA@r²SCAN total energy at reduced cutoffs with its ground state, 2 runs (24 atoms, 400 eV cutoff, bands to 220 eV, 150 eV response cutoff): 22 min (2×2×2 k-mesh) and 55 min (16 k-points) on 32 vCPUs (AMD EPYC).", "Together these used 86 vCPU-hours."]}}